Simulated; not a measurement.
{"formula": "MgRh4Sn2", "space_group": "R-3m", "property": "relaxed structure and formation energy", "method": {"name": "r²SCAN", "program": "dft", "known_error": "On alloys and other crystals with few anions or none in our tests, it missed measured formation enthalpies by 0.05 eV per atom and volumes by 1.5% on average. Its competing phases and elements may have used any of our builds. Put on one zero, their energies agreed within 0.13 meV per atom in nine of ten, but about one magnetic run in fifty ended in another state."}, "notes": ["A learned potential took the relaxation's first steps, and DFT finished it. No distortion of lower symmetry was looked for, except any that an order of spins or orbitals brings, so the crystal may be unstable against one.", "The values with spin–orbit coupling rest on a further run, with no atom moved. All the others leave it out.", "The hull is built from a list of measured and predicted phases of these elements, in the same method. Most of those were relaxed by a learned potential and then loosely by DFT, which in a few left the potential's cell as it was.", "In our tests the cohesive energies of 22 transition metals missed by 0.4 eV per atom on average, and a compound carries its elements' errors in proportion.", "The states at the Fermi level are averaged over about 0.1 eV.", "A label such as Rh1 counts that element's sites, in the structure's order.", "The formation energy is relative to hcp Mg, fcc Rh and grey Sn.", "Our list of phases has no other structure of this formula, so none was compared.", "r²SCAN puts grey tin, the reference for Sn, about 0.1 eV per atom too far below white tin, the metal (against the real difference in Mehl et al., arXiv:2010.07168). So a metal's formation energy can be about 0.1 eV too high for each Sn atom, as our fit to measured intermetallics also finds, with a wide scatter. That changes its energy above the hull only where elemental Sn is a competing phase."], "values": {"formation_energy_eV_per_atom": -0.464, "energy_above_hull_meV_per_atom": 78, "cohesive_energy_eV_per_atom": 4.75, "band_gap_eV": 0.0, "states_at_fermi_level_per_eV_per_atom": 0.37, "unenhanced_sommerfeld_coefficient_mJ_per_K2_per_mol_of_atoms": 0.87, "density_g_per_cm3": 9.56, "volume_Å3_per_atom": 16.71, "magnetic_order": "none", "formation_energy_with_spin_orbit_eV_per_atom": -0.459, "band_gap_with_spin_orbit_eV": 0.0, "states_at_fermi_level_with_spin_orbit_per_eV_per_atom": 0.37, "dimensions_of_bonding": 3, "is_polar": false, "nearest_neighbours_Å": {"Rh–Sn": 2.61, "Mg–Rh": 2.66}, "neighbours": {"Mg": "8 Rh (6 at 2.66 and 2 at 2.67 Å) and 6 Sn at 3.12 Å", "Rh1": "4 Sn (1 at 2.61 and 3 at 2.64 Å), 1 Mg at 2.67 Å and 6 Rh (3 at 3.08 and 3 at 3.09 Å)", "Rh2": "3 Mg at 2.66 Å, 4 Sn (3 at 2.69 and 1 at 2.74 Å) and 6 Rh at 3.08 Å", "Sn": "8 Rh at 2.61 to 2.74 Å and 3 Mg at 3.12 Å"}, "lowest_mixture_of_other_formulas": [{"formula": "MgRh2Sn", "space_group": "Fm-3m", "share_of_atoms": 0.571, "formation_energy_eV_per_atom": -0.668, "structure_is_from": "the Materials Project"}, {"formula": "Rh2Sn", "space_group": "Pnma", "share_of_atoms": 0.429, "formation_energy_eV_per_atom": -0.373, "structure_is_from": "the Materials Project"}], "energy_above_that_mixture_meV_per_atom": 78}, "structure": {"cell": {"a": 4.351, "c": 21.406}, "sites": [["Mg", "3a", 0, 0, 0], ["Rh", "6c", 0, 0, 0.1248], ["Rh", "6c", 0, 0, 0.3749], ["Sn", "6c", 0, 0, 0.2467]], "relaxed_in": "r²SCAN", "before_relaxation": {"source": "a calculated one from the Alexandria database", "space_group": "R-3m", "cell": {"a": 4.386, "c": 21.662}, "sites": [["Mg", "3a", 0, 0, 0], ["Rh", "6c", 0, 0, 0.125], ["Rh", "6c", 0, 0, 0.3748], ["Sn", "6c", 0, 0, 0.2467]]}}, "notes_on_the_results": {"notes": ["No lower state came from starting with parallel spins."]}, "run_times": {"relaxation_and_ground_state": ["The learned potential PET-MAD, first guess at the structure, which DFT may not use (7 atoms): 10 s on 4 vCPUs (AMD EPYC).", "r²SCAN single point, 5 runs (7 atoms): from 7 s (108 k-points, spin-polarised) to 14 s (864 k-points) on 4 vCPUs (AMD EPYC), summing to 47 s.", "r²SCAN relaxation (7 atoms, 392 k-points, 5 steps): 16 s on 4 vCPUs (AMD EPYC).", "r²SCAN single point with band energies (7 atoms, 400 k-points, bands at 229 k-points): 19 s on 4 vCPUs (AMD EPYC).", "r²SCAN single point with density of states (7 atoms, 196 k-points, 1,568-point k-mesh for the density of states): 12 s on 4 vCPUs (AMD EPYC).", "r²SCAN+SOC single point with density of states (7 atoms, 196 k-points, 1,568-point k-mesh for the density of states): 18 s on 16 vCPUs (AMD EPYC).", "Together these used 12 vCPU-minutes."]}}